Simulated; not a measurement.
{"formula": "PtAu2Sn4", "space_group": "C2/m", "property": "optical response and colour of a metal", "method": {"name": "r²SCAN", "program": "dft", "known_error": "In our tests on 21 metals, its reflectance near 633 nm missed the measured one by 4 percentage points in the median, but by 19 to 28 in copper, TiN and AuAl₂, and in an earlier test by 38 in VN."}, "notes": ["The spectrum is that of independent particles, without local fields or spin–orbit coupling. The free electrons' damping isn't calculated, but taken as 0.1 eV. The transitions between bands are smeared by 0.1 eV, and their lifetimes, which would smooth peaks and dips, are left out.", "A reflectance is a flat surface's at normal incidence, and the colour is that of its mirror reflection in daylight. They and ε are means over polarisations. The film is free-standing and has that mean ε, and the sunlight is AM1.5G. The sphere is far smaller than the wavelength, and a value for a range is a mean over photon energy. The dip is the lowest clear local minimum from 390 to 750 nm, and its place is only rough.", "r²SCAN puts the filled d bands of Au too high, so any transitions from them begin too low, in a true metal by some tenths of an eV.", "The lowest plasmon is taken as the first energy at which ε₁ rises through zero with an ε₂ under 2, or under 5 if that zero is sharp. The strongest peak of energy loss can lie far higher. Over 8 eV ε₁ often grazes zero, so the plasmon can be many eV wide, and another zero could have counted. Its energy hasn't been tested against measurement."], "structure": {"cell": {"a": 7.721, "b": 4.461, "c": 9.676, "beta": 104.28}, "sites": [["Pt", "2a", 0, 0, 0], ["Au", "4i", 0.1071, 0, 0.2952], ["Sn", "4i", 0.1955, 0, 0.6017], ["Sn", "4i", 0.3724, 0, 0.1186]], "relaxed_in": "r²SCAN", "starting_structure": "a calculated one from the Alexandria database"}, "values": {"unscreened_plasma_energy_of_free_electrons_eV": 6.13, "least_unscreened_plasma_energy_over_polarisations_eV": 5.33, "polarisation_of_plasmon_and_onset": "in the direction in which the crystal conducts best", "lowest_plasmon_eV": 13.04, "interband_onset_eV": null, "reflectance_percent": {"450 nm": 68, "550 nm": 66, "633 nm": 65, "650 nm": 65}, "permittivity_at_633_nm": {"ε1": -9.9, "ε2": 25}, "dip_in_reflectance": {"wavelength_nm": 580, "reflectance_percent": 64}, "interband_ε2": {"0.5 eV": 61, "0.75 eV": 41, "1 eV": 38, "1.25 eV": 35, "1.5 eV": 28, "2 eV": 24, "3 eV": 13, "5 eV": 5.5}, "plasmonic_quality_−ε1/ε2_at_633_nm": 0.4, "colour_CIELAB": {"L*": 85, "a*": -1, "b*": -2, "C*": 2}, "sunlight_absorbed_by_an_opaque_piece_percent": 30, "daylight_through_a_10_nm_film_percent": 17, "width_of_hyperbolic_range_eV": 0.0, "absorption_of_a_small_sphere_in_water_um2_per_um3": {"400 to 700 nm": 12, "700 to 1350 nm": 3.9}, "mean_interband_ε2_from_800_to_2500_nm": 38}, "ground_state": {"method": "r²SCAN", "program": "dft", "energy_above_hull_meV_per_atom": 58, "magnetic_order": "none"}, "notes_on_the_results": {"notes": ["The free electrons' plasma energy is 6.13 eV (6.5 along b, 6.5 along a and 5.3 perpendicular to the ab plane). The plasmon is given for light polarised in the direction in which the crystal conducts best. With the transitions between bands, the lowest plasmon lies at 13.04 eV, where that polarisation's ε₁ rises through zero and ε₂, with the free electrons' part, is 1.1.", "For light polarised in the direction in which the crystal conducts best, the ε₂ of the transitions between bands is already over 1 at 0.3 eV, the lowest energy that is looked at, so no onset is given. A clear window, in which it stays under 1 just above the plasmon, is looked for only where the plasmon lies under 5 eV.", "At 633 nm, by axis, ε is −14 + 26i along b, −13 + 27i at 9° from a and −2.7 + 22i nearly perpendicular to the ab plane. Depending on the polarisation, the reflectance runs from 58 to 69%, a contrast of 12 points by the unrounded values.", "The absorption of a small sphere of it in water has no strong, clear peak between 0.5 and 5 eV, but rises to 96 μm² per μm³ by 5 eV. The sphere's plasmon needs ε₁ near −3.5 and a small ε₂.", "From 2.07 eV to 2.26 eV, ε₁ is negative for one polarisation and positive for another. But to count as hyperbolic it has to be larger in size than ε₂ in both, and no such range is 0.05 eV wide. Within that stretch it comes nearest at 2.16 eV, where ε is −14 + 23i along b and 2.3 + 23i nearly perpendicular to the ab plane.", "The remaining notes are on the crystal's structure and ground state.", "Another structure of this formula, one from Alexandria in space group C2/m too but with its atoms arranged differently, lies 51 meV per atom below the crystal."]}, "run_times": {"this_property": ["r²SCAN single point with independent-particle optics (7 atoms, 400 k-points, 100-point k-mesh for the optics, 109 bands, k·p interpolation between the k-points): 2.4 min on 4 vCPUs (Intel Xeon)."]}}